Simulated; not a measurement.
{"formula": "Cu2InGe", "space_group": "P2_1/m", "property": "Bader charges", "method": {"name": "r²SCAN, with Bader's analysis of the density", "program": "our DFT code", "known_error": "In our tests on over 100 crystals, our DFT code's and VASP's mean charges of an element differed by 0.01 e in the median, and by about 0.3 e at most, in perchlorates, where our DFT code's match a calculation with all the electrons."}, "notes": ["A Bader charge is not an oxidation state: in a salt it's usually smaller, and in an alloy it also counts how the atoms share the space.", "Our own script averages the atoms' charges, and gives any maximum of the density on a bond between two like atoms of a non-metal or metalloid to those atoms.", "Electrons between the atoms, as in an electride, count as an atom's unless the density has a maximum there."], "values": {"mean_charges_e": {"Cu": -0.18, "In": 0.42, "Ge": -0.06}, "mean_basin_volumes_Å3": {"Cu": 14.0, "In": 20.4, "Ge": 17.8}}, "structure": {"cell": {"a": 4.069, "b": 5.023, "c": 6.516, "beta": 96.67}, "sites": [["Cu", "4f", 0.2116, 0.0013, 0.2104], ["In", "2e", 0.2486, 0.25, 0.5884], ["Ge", "2e", 0.6903, 0.25, 0.1059]], "relaxed_in": "r²SCAN", "starting_structure": "a calculated one from the Alexandria database"}, "ground_state": {"method": "r²SCAN", "program": "our DFT code", "energy_above_hull_meV_per_atom": 66, "magnetic_order": "none"}, "run_times": {"this_property": ["Our DFT code, r²SCAN single point with Bader charges (8 atoms, 672 k-points): 15 s on 16 vCPUs (AMD EPYC)."]}}